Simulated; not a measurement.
{"formula": "NiRu2IrAl4", "space_group": "R-3m", "property": "Bader charges", "method": {"name": "r²SCAN, with Bader's analysis of the density", "program": "our DFT code", "known_error": "In our tests on over 100 crystals, our DFT code's and VASP's mean charges of an element differed by 0.01 e in the median, and by about 0.3 e at most, in perchlorates, where our DFT code's match a calculation with all the electrons."}, "notes": ["Sites are numbered by element in the order of the structure's list, and are given only where an element's atoms differ by 0.05 e or more.", "A Bader charge is not an oxidation state: in a salt it's usually smaller, and in an alloy it also counts how the atoms share the space.", "Our own script averages the atoms' charges, and gives any maximum of the density on a bond between two like atoms of a non-metal or metalloid to those atoms.", "Electrons between the atoms, as in an electride, count as an atom's unless the density has a maximum there.", "The values leave out spin–orbit coupling."], "values": {"mean_charges_e": {"Ni": -1.2, "Ru": -2.21, "Ir": -2.86, "Al": 2.12}, "charges_of_unlike_sites_e": {"Al1": 2.17, "Al2": 2.07}, "mean_basin_volumes_Å3": {"Ni": 15.7, "Ru": 22.0, "Ir": 24.4, "Al": 4.8}}, "structure": {"cell": {"a": 4.179, "c": 20.446}, "sites": [["Ni", "3a", 0, 0, 0], ["Ru", "6c", 0, 0, 0.2523], ["Ir", "3b", 0, 0, 0.5], ["Al", "6c", 0, 0, 0.1241], ["Al", "6c", 0, 0, 0.3745]], "relaxed_in": "r²SCAN", "starting_structure": "a calculated one from the Alexandria database"}, "ground_state": {"method": "r²SCAN", "program": "our DFT code", "energy_above_hull_meV_per_atom": 7, "magnetic_order": "none"}, "run_times": {"this_property": ["Our DFT code, r²SCAN single point with Bader charges (8 atoms, 864 k-points): 21 s on 4 vCPUs (AMD EPYC)."]}}